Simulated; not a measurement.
{"formula": "K4Ce3ThS8", "space_group": "R-3m", "property": "magnetic ground state among collinear orders", "method": {"name": "r²SCAN+rVV10", "program": "dft", "known_error": "On compounds of Ce, Yb and the actinides in our tests, it told rightly whether a magnet has a net moment or is an antiferromagnet in 29 of 41, and gave moments to 30 of 43 that have no magnetic order. Its competing phases and elements may have used any of our builds. Put on one zero, their energies agreed within 0.13 meV per atom in nine of ten, but about one magnetic run in fifty ended in another state."}, "notes": ["The moments are spins alone, and a site's is that within a sphere whose radius is about 0.4 of its atom's shortest bond.", "The values with spin–orbit coupling rest on a further run, with no atom moved and the spins started along c. All the others leave it out. A small change in Ce's spin doesn't show that the coupling matters little.", "The polarisation is averaged over about 0.1 eV.", "r²SCAN leaves the 4f electron of trivalent Ce at the Fermi level, which can make an insulator a metal. A partly filled 4f shell has several states in r²SCAN, and a calculation can end in one that is up to 0.1 eV per atom above the lowest.", "r²SCAN+rVV10 can give a metal moments that are too large, or that the real one lacks, and can choose the wrong order.", "The moment on Ce is the spin alone, without the orbital moment, which opposes the spin and is usually larger."], "caution": "Some of these results are doubtful; see the notes after them.", "values": {"magnetic_order": "ferromagnetic", "kind_of_order_is_decided_in_this_method": false, "net_moment_μB_per_formula_unit": 3.7, "magnetisation_T": 0.097, "site_moments_μB": {"Ce": 1.06, "Th": 0.04}, "spin_polarisation_at_fermi_level_percent": 73, "with_spin_orbit": {"sizes_of_spin_moments_μB": {"Ce": 1.06}, "net_spin_moment_μB_per_formula_unit": 3.76}, "without_it_on_the_same_k_points": {"sizes_of_spin_moments_μB": {"Ce": 1.07}, "net_spin_moment_μB_per_formula_unit": 3.8}, "list_of_orders_from_another_structure_or_filling": [{"order": "spins opposed in 2/3 of the Ce–Ce pairs at 4.19 Å, 2/3 at 7.27 Å and 1/3 at 7.66 Å", "energy_meV_per_magnetic_atom": -95}, {"order": "spins opposed in 2/3 of the Ce–Ce pairs at 4.19 Å, 2/3 at 7.27 Å and 2/3 at 7.66 Å", "energy_meV_per_magnetic_atom": -93}, {"order": "spins opposed in 2/3 of the Ce–Ce pairs at 4.19 Å, 1/3 at 7.27 Å and 1/3 at 7.66 Å", "energy_meV_per_magnetic_atom": -70}, {"order": "parallel spins", "energy_meV_per_magnetic_atom": 0}]}, "structure": {"cell": {"a": 8.389, "c": 21.801}, "sites": [["K", "3a", 0, 0, 0], ["K", "9e", 0.5, 0, 0], ["Ce", "9d", 0.5, 0, 0.5], ["Th", "3b", 0, 0, 0.5], ["S", "6c", 0, 0, 0.2376], ["S", "18h", 0.1628, 0.8372, 0.5707]], "relaxed_in": "r²SCAN+rVV10", "starting_structure": "a calculated one from the Alexandria database"}, "ground_state": {"method": "r²SCAN+rVV10", "program": "dft", "energy_above_hull_meV_per_atom": 19}, "notes_on_the_results": {"notes": ["Opposed spins lay about as low or lower in the rougher runs, and that order may not have been relaxed in the structure by which parallel spins then gained, so the kind of order isn't decided.", "By their coarse meshes of k-points, the list's energies can be several meV off.", "This is the lowest state found from six collinear starts. The list's distances and energies, per Ce, are from rougher runs with fewer k-points, on the structure to which parallel spins first relaxed. With the two compared states relaxed and with the full k-points, the best other state (spins opposed in 1/3 of the pairs at 4.19 Å, 1/3 at 7.27 Å and 1/3 at 7.66 Å) lies 4.2 meV per Ce higher. The list leaves out further states, from +0.9 up.", "Parallel spins gain 100 meV per Ce in another structure, to which an opposed order led, and the comparison allows for that. Much of that gain may come from another filling of the f orbitals, and not from the atoms' moves.", "The list is from before parallel spins gained 100 meV per Ce, so its differences hold much of that gain, and aren't couplings of the spins.", "The ground state's Fermi level lies about 0.4 eV above a gap of about 0.4 eV, with 1 electron between them for every 16 atoms. It isn't a half-metal: the minority spin has a gap of 2.91 eV, but the Fermi level lies 0.18 eV above it."]}}